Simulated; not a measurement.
{"formula": "Tm", "space_group": "Fm-3m", "property": "optical response and colour of a metal", "method": {"name": "r²SCAN", "program": "our DFT code", "known_error": "In our tests on 21 metals, its reflectance near 633 nm missed the measured one by 4 percentage points in the median, but by 19 to 28 in copper, TiN and AuAl₂, and in an earlier test by 38 in VN."}, "notes": ["The spectrum is that of independent particles, without local fields or spin–orbit coupling. The free electrons' damping isn't calculated, but taken as 0.1 eV. The transitions between bands are smeared by 0.1 eV, and their lifetimes, which would smooth peaks and dips, are left out.", "A reflectance is a flat surface's at normal incidence, and the colour is that of its mirror reflection in daylight. They and ε are means over polarisations. The film is free-standing and has that mean ε, and the sunlight is AM1.5G. The sphere is far smaller than the wavelength, and a value for a range is a mean over photon energy.", "The 4f electrons of Tm are held in the core, so every transition from or to them is missing.", "The lowest plasmon is taken as the first energy at which ε₁ rises through zero with an ε₂ under 2, or under 5 if that zero is sharp. The strongest peak of energy loss can lie far higher. Over 8 eV ε₁ often grazes zero, so the plasmon can be many eV wide, and another zero could have counted. Its energy hasn't been tested against measurement.", "The remaining notes are on the crystal's structure and ground state.", "Tm is calculated as trivalent, with its 4f electrons held in the core, so their moment and levels are left out. Its PAW file is pslibrary's, regenerated with an added f projector that was set by agreement with VASP."], "values": {"unscreened_plasma_energy_of_free_electrons_eV": 4.4, "lowest_plasmon_eV": 8.19, "interband_onset_eV": null, "reflectance_percent": {"450 nm": 53, "550 nm": 51, "633 nm": 51, "650 nm": 51}, "permittivity_at_633_nm": {"ε1": -1.4, "ε2": 15}, "interband_ε2": {"0.5 eV": 32, "0.75 eV": 29, "1 eV": 24, "1.25 eV": 24, "1.5 eV": 21, "2 eV": 15, "3 eV": 10, "5 eV": 2.7}, "plasmonic_quality_−ε1/ε2_at_633_nm": 0.09, "colour_CIELAB": {"L*": 77, "a*": 0, "b*": -2, "C*": 2}, "sunlight_absorbed_by_an_opaque_piece_percent": 43, "daylight_through_a_10_nm_film_percent": 30, "absorption_of_a_small_sphere_in_water_um2_per_um3": {"400 to 700 nm": 20, "700 to 1350 nm": 6.8}, "mean_interband_ε2_from_800_to_2500_nm": 26}, "structure": {"cell": {"a": 4.937}, "sites": [["Tm", "4a", 0, 0, 0]], "relaxed_in": "r²SCAN", "starting_structure": "a calculated one from the Materials Project"}, "ground_state": {"method": "r²SCAN", "program": "our DFT code", "energy_above_hull_meV_per_atom": 77, "magnetic_order_without_4f_moments": "none"}, "notes_on_the_results": {"notes": ["The mean ε₁ first rises through zero at 5.89 eV, but with an ε₂ of 2.5 that is too damped to count as a plasmon. With such a loss a zero counts only if its width is under a fifth of its energy, and this one's width is 2.20 eV. The lowest zero that is sharp, or has little loss, is the plasmon at 8.19 eV.", "Up to 8 eV, the mean ε₂ of the transitions between bands has local peaks of 32 at 0.6 eV and 4.4 at 7.1 eV. It is already over 1 at 0.3 eV, the lowest energy that is looked at, so no onset is given. A clear window, in which it stays under 1 just above the plasmon, is looked for only where the plasmon lies under 5 eV.", "Between 0.5 and 5 eV, a small sphere of it in water absorbs with its most prominent peak at 4.96 eV, where its cross-section for each volume is 173 μm² per μm³ and ε is −2.6 + 2.8i. The sphere's plasmon needs ε₁ near −3.5 and a small ε₂.", "The remaining notes are on the crystal's structure and ground state.", "The crystal lies 77 meV per atom above another structure of this formula, a measured one (COD 1540058) in space group P6_3/mmc."]}, "run_times": {"this_property": ["Our DFT code, r²SCAN single point with independent-particle optics (1 atom, 2,000 k-points, 21 bands, k·p interpolation between the k-points): 7 s on 4 vCPUs (AMD EPYC)."]}}